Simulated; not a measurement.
{"formula": "Pm6CoCl10", "space_group": "P-1", "property": "magnetic ground state among collinear orders", "method": {"name": "r²SCAN+rVV10", "program": "our DFT code", "known_error": "On insulators without a U in our tests, it told rightly whether a magnet has a net moment or is an antiferromagnet in 124 of 135, missed measured ordered moments by 0.4 μB on average, and gave an order to 9 of 22 that really have none. Its competing phases and elements may have used any of our builds. Put on one zero, their energies agreed within 0.13 meV per atom in nine of ten, but about one magnetic run in fifty ended in another state."}, "notes": ["The moments are spins alone, and a site's is that within a sphere whose radius is about 0.4 of its atom's shortest bond.", "A label such as Pm1 counts that element's sites, in the structure's order.", "Pm is calculated as trivalent, with its 4f electrons held in the core, so their moment and levels are left out. Its PAW file is pslibrary's, regenerated with an added f projector that was set by agreement with VASP.", "Without a U, the gap in r²SCAN+rVV10 of a compound with moments on an open d shell can be several times too narrow."], "caution": "Some of these results are doubtful; see the notes after them.", "structure": {"cell": {"a": 7.212, "b": 8.846, "c": 8.96, "alpha": 111.18, "beta": 97.12, "gamma": 108.2}, "sites": [["Pm", "2i", 0.018, 0.6932, 0.8952], ["Pm", "2i", 0.1387, 0.0524, 0.7495], ["Pm", "2i", 0.3835, 0.1577, 0.2029], ["Co", "1a", 0, 0, 0], ["Cl", "2i", 0.099, 0.3744, 0.837], ["Cl", "2i", 0.1847, 0.7293, 0.6338], ["Cl", "2i", 0.2562, 0.0765, 0.4552], ["Cl", "2i", 0.3807, 0.4842, 0.2886], ["Cl", "2i", 0.4426, 0.8253, 0.074]], "relaxed_in": "r²SCAN+rVV10", "starting_structure": "a guess, made by putting other elements into another crystal's structure, and relaxing or resizing it with learned potentials"}, "values": {"magnetic_order_without_4f_moments": "antiferromagnetic", "kind_of_order_is_decided_in_this_method": true, "net_moment_without_4f_moments_μB_per_formula_unit": 0.0, "site_moments_without_4f_moments_μB": {"Pm1": [0.08, -0.08], "Pm2": [0.06, -0.06], "Pm3": [0.06, -0.06], "Co": [0.44, -0.44]}, "list_of_orders": [{"order": "the ground state's order (spins opposed in all of the Co–Co pairs at 7.21 Å, all at 8.85 Å and all at 8.96 Å)", "energy_meV_per_magnetic_atom": -2.2}, {"order": "spins opposed in none of the Co–Co pairs at 7.21 Å, all at 8.85 Å and all at 8.96 Å", "energy_meV_per_magnetic_atom": -1.7}, {"order": "spins opposed in all of the Co–Co pairs at 7.21 Å, all at 8.85 Å and none at 8.96 Å", "energy_meV_per_magnetic_atom": -1.4}, {"order": "spins opposed in none of the Co–Co pairs at 7.21 Å, all at 8.85 Å and none at 8.96 Å", "energy_meV_per_magnetic_atom": -1.4}, {"order": "parallel spins on Co", "energy_meV_per_magnetic_atom": 0}]}, "ground_state": {"method": "r²SCAN+rVV10", "program": "our DFT code", "energy_above_hull_meV_per_atom": 0}, "notes_on_the_results": {"notes": ["By their coarse meshes of k-points, the list's energies can be several meV off.", "Going by its neighbours Nd and Sm, Pm is probably divalent in salts such as its diiodide, but is held trivalent here. So this crystal may really lie above a mixture that holds Pm²⁺.", "Spins are opposed in all of the Co–Co pairs at 7.21 Å and in all at 8.85 Å. The spins form alternating (1 −1 1) layers, 5.2 Å apart.", "This is the lowest state found from 13 collinear starts. The list's distances and energies, per Co, are from rougher runs with fewer k-points, on the structure relaxed from parallel spins. With the full k-points, and relaxed only where that promised a gain, this state lies 2.1 meV per Co below the state whose large Co spins are parallel. Relaxing this order promised next to no gain, so its structure is the one to which the parallel start relaxed. The list leaves out further states, from −0.6 up."]}}